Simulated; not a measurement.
{"formula": "MnP4", "space_group": "Cc", "property": "orbital make-up of the electronic states", "method": {"name": "r²SCAN, with Löwdin's projections of the states", "program": "our DFT code", "known_error": "In our tests on 61 crystals, our DFT code and VASP agreed within 0.05 eV on a centre and 1 point on a share nine times in ten, but another choice of orbitals often changes a share by 10 to 60% of itself, and typically moves a centre by 0.1 eV, or by 0.3 for an early metal's d and 0.7 for a metal's p."}, "notes": ["Our DFT code projects the states on free atoms' orbitals, made orthogonal by Löwdin's method, and our own script averages over energy, so counts and shares are approximate.", "A shell's centre is the mean energy of the middle 80% of its filled states, over all its element's atoms, and its marks are the means around their 10% and 90% points. Its count includes its share of the bonds, so a formally empty shell has one too.", "Energies are from the valence-band top, and states are counted down to −12 eV, or −17 for P 3p. A shell may have gaps between its marks, so its centre is a mean and needn't be a level. Weight in a distant band can pull a mark far out, and the centre too.", "The shares of the highest filled and the lowest empty state are means over any states that are degenerate with them. Those within 0.3 eV can differ, since a flatter band nearby can outweigh that state.", "The rest of the states lies in shells that aren't named, such as most elements' outer s, or in no orbital, as between the atoms. Most metals' empty p shells aren't projected on, so their neighbours' counts and shares take in part of that weight."], "structure": {"cell": {"a": 5.096, "b": 10.503, "c": 10.86, "beta": 93.82}, "sites": [["Mn", "4a", 0, 0.1001, 0], ["Mn", "4a", 0.2185, 0.2279, 0.2218], ["P", "4a", 0.0187, 0.1156, 0.7875], ["P", "4a", 0.0303, 0.4182, 0.7624], ["P", "4a", 0.1873, 0.4498, 0.9573], ["P", "4a", 0.1952, 0.2467, 0.4405], ["P", "4a", 0.2886, 0.0555, 0.5216], ["P", "4a", 0.3034, 0.2534, 0.0211], ["P", "4a", 0.4135, 0.1199, 0.7113], ["P", "4a", 0.425, 0.4276, 0.6967]], "relaxed_in": "r²SCAN", "starting_structure": "a calculated one from the Materials Project"}, "values": {"filled_shells": {"Mn 3d": {"electrons_per_atom": 6.2, "centre_eV": -1.84, "lower_mark_eV": -4.8, "upper_mark_eV": -0.4}, "P 3p": {"electrons_per_atom": 3.4, "centre_eV": -4.96, "lower_mark_eV": -10.8, "upper_mark_eV": -1.9}}, "shares_within_0.3_eV_of_the_valence_band_top_percent": {"Mn 3d": 84, "P 3p": 11, "the rest": 5}, "shares_within_0.3_eV_of_the_conduction_band_bottom_percent": {"Mn 3d": 61, "P 3p": 27, "the rest": 12}, "shares_of_the_highest_filled_state_percent": {"Mn 3d": 85, "P 3p": 11, "the rest": 4}, "shares_of_the_lowest_empty_state_percent": {"Mn 3d": 64, "P 3p": 30, "the rest": 7}}, "ground_state": {"method": "r²SCAN", "program": "our DFT code", "energy_above_hull_meV_per_atom": 0, "magnetic_order": "none"}, "notes_on_the_results": {"notes": ["The remaining notes are on the crystal's structure and ground state.", "At its size, the gap in r²SCAN is typically 20 to 40% too narrow, by our tests, and can be under half the real one."]}, "run_times": {"this_property": ["Our DFT code, r²SCAN single point with density of states (20 atoms, 147 k-points, 720-point k-mesh for the density of states): 61 s on 16 vCPUs (AMD EPYC)."]}}